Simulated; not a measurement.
{"formula": "C10H8N12O2Zn2", "space_group": "C2/c", "property": "spin–orbit splittings at the band edges", "method": {"name": "r²SCAN with spin–orbit coupling", "program": "dft", "known_error": "In our tests on 11 semiconductors with no atom heavier than tellurium, r²SCAN's split-off energies were typically 5% under the measured ones (in Carrier and Wei, arXiv:cond-mat/0403409), while its gaps are usually too narrow, and its spin splittings have had only one test against measurement (Sakano et al., arXiv:1205.3005)."}, "notes": ["The bands, and so the gap, were made self-consistent with spin–orbit coupling, with no atom moved.", "The crystal has an inversion, which with time reversal keeps every level twofold, so no band's spins are split.", "Coordinates of k are in the reciprocal axes of the conventional cell.", "The remaining notes are on the crystal's structure and ground state.", "The gap in r²SCAN+rVV10 is typically 20 to 30% too narrow, by our tests."], "caution": "The crystal's structure or ground state is in some doubt; see the notes after the results.", "structure": {"cell": {"a": 11.778, "b": 12.369, "c": 10.364, "beta": 115.52}, "sites": [["Zn", "8f", 0.1615, 0.1234, 0.3794], ["C", "8f", 0.0352, 0.3639, 0.8243], ["C", "8f", 0.0378, 0.4414, 0.3246], ["C", "8f", 0.0719, 0.4604, 0.8982], ["C", "8f", 0.0836, 0.3383, 0.3944], ["C", "8f", 0.1555, 0.0334, 0.645], ["O", "8f", 0.1625, 0.3287, 0.5269], ["N", "8f", 0.0462, 0.2483, 0.3187], ["N", "8f", 0.1361, 0.0876, 0.986], ["N", "8f", 0.1402, 0.1378, 0.0956], ["N", "8f", 0.1446, 0.0206, 0.5117], ["N", "8f", 0.1515, 0.0646, 0.1984], ["N", "8f", 0.1736, 0.1281, 0.7144], ["H", "8f", 0.0618, 0.2882, 0.8828], ["H", "8f", 0.127, 0.4609, 0.0131], ["H", "8f", 0.1595, 0.1305, 0.8046], ["H", "8f", 0.1588, 0.1971, 0.6562]], "relaxed_in": "r²SCAN+rVV10", "starting_structure": "a measured one from the Crystallography Open Database"}, "values": {"r²SCAN_gap_without_the_coupling_eV": 2.89, "r²SCAN_gap_with_the_coupling_eV": 2.89, "valence_top_at": "zone-boundary point k = (0, 1, 0)", "conduction_bottom_at": "near k = (0, 1, 0.17)", "valence_spin_splitting_meV": 0, "valence_spin_splitting_coefficient_α_eV_Å": 0, "conduction_spin_splitting_meV": 0, "conduction_spin_splitting_coefficient_α_eV_Å": 0}, "ground_state": {"method": "r²SCAN+rVV10", "program": "dft", "energy_above_hull_meV_per_atom": 204, "magnetic_order": "none"}, "notes_on_the_results": {"notes": ["Without the coupling, neither edge is a threefold level that lies clear of the other bands, so no split-off energy is given.", "The remaining notes are on the crystal's structure and ground state.", "Its volume ends 5% smaller than in the measured structure from which it began."]}, "run_times": {"this_property": ["r²SCAN single point, 2 runs (68 atoms): 9 s (16 k-points) and 15 s (64 k-points) on 16 vCPUs.", "r²SCAN single point with band energies, 3 runs (68 atoms, 16 k-points): from 16 s (bands at 25 k-points) to 25 s (bands at 59 k-points) on 16 vCPUs, summing to 59 s.", "r²SCAN+SOC single point with band energies (68 atoms, 16 k-points, with a search for the band edges over many further k-points): 39 s on 16 vCPUs (AMD EPYC).", "Together these used 33 vCPU-minutes."]}}